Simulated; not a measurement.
{"formula": "Eu3GaO6", "space_group": "Cmc2_1", "property": "band gap", "method": {"name": "HSE06, without phonons or spin–orbit coupling", "program": "dft", "known_error": "We have no test on trivalent europium, whose empty 4f level may set the gap, and in our tests on three chalcogenides of divalent europium, whose gaps start from 4f levels, HSE06 was 1 to 1.5 eV narrower than the measured gap."}, "notes": ["The least direct gap is taken within one spin.", "HSE06's band edges were sought on its k-mesh, at points where the ground state's bands lie at or near their edges, and where its own levels pointed to a narrower gap. So a place that symmetry doesn't fix is usually taken from those bands, and is only rough.", "HSE06 with spin–orbit coupling isn't set up here for magnets.", "Spin–orbit coupling, which is left out, splits a partly filled f shell, and may change this gap markedly.", "Coordinates of k are in the reciprocal axes of the conventional cell.", "The remaining notes are on the crystal's structure and ground state.", "r²SCAN puts Eu's filled 4f levels too high, which narrows the gap of a compound of divalent Eu or closes it, and its volume can be 5% too small. It also binds trivalent Eu too weakly, by about 0.6 eV for each Eu atom beyond its usual error, in our test against measurement.", "r²SCAN can choose the wrong magnetic order, or give one to a crystal that really has none."], "caution": "The crystal's structure or ground state is in some doubt; see the notes after the results.", "structure": {"cell": {"a": 9.028, "b": 11.371, "c": 5.489}, "sites": [["Eu", "4a", 0, 0.1053, 0], ["Eu", "8b", 0.1928, 0.3939, 0.0399], ["Ga", "4a", 0, 0.308, 0.5778], ["O", "4a", 0, 0.2859, 0.247], ["O", "4a", 0, 0.4581, 0.7134], ["O", "8b", 0.1542, 0.237, 0.7517], ["O", "8b", 0.1597, 0.0156, 0.2725]], "relaxed_in": "r²SCAN", "starting_structure": "a measured one from the Crystallography Open Database"}, "values": {"band_gap_eV": 3.21, "gap_type": "indirect, but nearly direct", "valence_top_at": "zone-boundary point k = (0, 1, 0)", "conduction_bottom_at": "near k = (0, 0, 0.43)", "least_direct_gap_eV": 3.22, "least_direct_gap_at": "zone-boundary point k = (0, 1, 0)", "band_gap_with_spin_orbit_eV": null}, "ground_state": {"method": "r²SCAN", "program": "dft", "energy_above_hull_meV_per_atom": 0, "band_gap_eV": 0.35, "magnetic_order": "ferromagnetic"}, "notes_on_the_results": {"notes": ["Both edges belong to the majority spin.", "The remaining notes are on the crystal's structure and ground state.", "Its Eu has a moment of about 6 μB, which marks it as trivalent, or nearly so. The real trivalent ion has no moment in its ground state, since its orbital moment, which is left out here, cancels its spin. r²SCAN also puts its one empty majority-spin 4f level at or just above the Fermi level, which closes any real gap or makes it far too narrow."]}, "run_times": {"this_property": ["HSE06 single point with band energies (20 atoms, 36 k-points, bands at 7 k-points, spin-polarised): 2.7 min on 16 vCPUs (AMD EPYC)."]}}